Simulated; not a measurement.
{"formula": "PbTi2O6", "space_group": "C2/m", "property": "point defect", "of": {"defect": "Al on Pb's site"}, "method": {"name": "DD-RSH-CAM supercell at one k-point, with the atoms held where r²SCAN left them after a search in PBEsol, and corrected for its size", "program": "VASP 6.6.1, with our DFT code for the band gap and the permittivities, and pydefect 0.10.1 for the correction", "known_error": "Four deep acceptors' levels were 0.4 to 1.2 eV deeper than measured."}, "notes": ["Charges from +3 to −1 were calculated, in a supercell of 72 atoms whose images lie 9.8 Å apart. There, at one mean-value k-point, away from Γ, VASP relaxed 16 defect structures with PBEsol, and then, with r²SCAN, the best at each charge that the defect held. A relaxation stops, often at its first step in the second functional, once it is predicted to gain under 4 meV more in the first or 8 meV in the second, and that gain is counted. One that runs out of steps may have up to 50 meV left. The size correction (after Kumagai and Oba) uses a static permittivity of 19 to 50 by axis.", "This Al has no valence electron left to give once the defect's charge is −1, so at +3 the further holes are on the host's atoms. Only the nearest neighbours are listed, so longer bonds may be left out.", "The remaining notes are on the crystal's structure and ground state.", "The gap in r²SCAN is typically 20 to 30% too narrow, by our tests."], "caution": "Some of these results are doubtful; see the notes after them.", "values": {"host_band_gap_eV": 2.83, "stable_charges": [3, -1], "transition_levels": [{"charges": "+3/-1", "above_valence_band_eV": 2.0, "below_conduction_band_eV": 0.84}]}, "structure": {"cell": {"a": 9.827, "b": 3.657, "c": 6.711, "beta": 115.84}, "sites": [["Pb", "2a", 0, 0, 0], ["Ti", "4i", 0.177, 0, 0.6155], ["O", "4i", 0.0156, 0, 0.6932], ["O", "4i", 0.2899, 0, 0.4145], ["O", "4i", 0.3484, 0, 0.8946]], "relaxed_in": "r²SCAN", "starting_structure": "a calculated one, made by putting other elements into a structure from the Materials Project or the Crystallography Open Database and relaxing it with the learned potential PET-OMat"}, "ground_state": {"method": "r²SCAN", "program": "our DFT code", "energy_above_hull_meV_per_atom": 17, "magnetic_order": "none"}, "notes_on_the_results": {"notes": ["VASP then ran DD-RSH-CAM on five of the defect's structures and on the perfect cell, with the atoms held. Those are the states that were stable in r²SCAN or might become so, and the hybrid hasn't tested any other charge. The valence-band top is the perfect cell's highest level, moved by r²SCAN's step from its k-point to the true top, and the gap of 2.8 eV is DD-RSH-CAM's by our DFT code. These values leave out spin–orbit coupling, which widens the ground state's gap by 0.02 eV. DD-RSH-CAM's share of exact exchange falls from 100% at short range to 15% at long range, which is the inverse of the crystal's electronic permittivity, and is half way between at 0.3 Å. Where a band edge is made of d levels whose shell isn't full, DD-RSH-CAM's gap can be far too wide: by 1 to 3 eV in the monoxides from MnO to NiO (Liu et al., 2020, J. Phys.: Condens. Matter 32, 015502). In our tests it is 0.7 eV too wide in TiO₂, whose shell is empty, and in LiCoO₂, whose cobalt has no moment, it is 6.5 eV where HSE06 gives 4.2.", "As the Fermi level rises through the gap, the defect's charge goes from +3 to −1. (+3/−1) lies 2.00 eV above the valence-band top and 0.84 eV below the conduction-band bottom. It takes more than one electron at once (negative U), and there the charge +2 lies 0.75 eV higher by a hydrogen-like estimate, +1 lies 1.46 eV higher and 0 lies 0.77 eV higher.", "Counting from the valence-band top, the study from r²SCAN's energies, in HSE06's gap of 2.2 eV, has (+3/−1) at 1.31 eV. That puts (+3/−1) 0.92 eV below HSE06's conduction-band bottom.", "At a charge of −1, it has 6 O at 1.94 to 2.06 Å, where Pb had 6 O at 2.13 to 2.27 Å. At a charge of +3, it has 5 O at 1.89 to 1.97 Å, where Pb had 6 O at 2.13 to 2.27 Å (of which 2 O are now 3.88 Å away), and lies 0.7 Å off the site, and 2 O atoms have moved 1.2 Å away from the defect's site, and two O have formed a bond of 1.47 Å.", "At a charge of +3, DD-RSH-CAM leaves a force of 1.0 eV/Å, net of any in the perfect cell, on an atom, so that state might gain up to some tenths of an eV by relaxing."]}, "run_times": {"this_property": ["Our DFT code, r²SCAN DFPT permittivity and Born charges with their ground state (9 atoms, 144 k-points, further k-points of its own for the field's response): 41 s on 4 vCPUs (Intel Xeon 6975P-C).", "Our DFT code, RPA@r²SCAN dielectric matrix at one q-point with its ground state (9 atoms, 9 k-points, 974 empty bands, 150 eV screening cutoff): 7 s on 16 vCPUs (AMD EPYC).", "Our DFT code, DD-RSH-CAM single point (9 atoms, 144 k-points): 35 s on 16 vCPUs (AMD EPYC).", "Our DFT code, DD-RSH-CAM's screened stand-in single point with band energies (9 atoms, 144 k-points, bands at 1 k-point): 44 s on 16 vCPUs (AMD EPYC).", "Our DFT code, r²SCAN single point (9 atoms, 100 k-points): 9 s on 4 vCPUs (Intel Xeon Platinum 8488C).", "Our DFT code, HSE06 single point with band energies (9 atoms, 144 k-points, bands at 1 k-point): 53 s on 16 vCPUs (AMD EPYC).", "Our DFT code, r²SCAN single point with band energies (9 atoms, 225 k-points, bands at 4 k-points): 12 s on 4 vCPUs (AMD EPYC).", "Our DFT code, r²SCAN DFPT Γ-point phonons, permittivity and Born charges with their ground state (9 atoms, 144 k-points, further k-points of its own for the field's response): 31 s on 16 vCPUs (AMD EPYC).", "pydefect, finite-size charge corrections, 21 runs: 2 to 3 s each on 4 vCPUs, summing to 44 s.", "Its runs, timed or not, include those on the perfect crystal, and the semilocal search for the defect's structures."]}}